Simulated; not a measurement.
{"formula": "YNiSi2", "space_group": "R-3m", "property": "optical response and colour of a metal", "method": {"name": "r²SCAN", "program": "dft", "known_error": "In our tests on 21 metals, its reflectance near 633 nm missed the measured one by 4 percentage points in the median, but by 19 to 28 in copper, TiN and AuAl₂, and in an earlier test by 38 in VN."}, "notes": ["The spectrum is that of independent particles, without local fields or spin–orbit coupling. The free electrons' damping isn't calculated, but taken as 0.1 eV. The transitions between bands are smeared by 0.1 eV, and their lifetimes, which would smooth peaks and dips, are left out.", "A reflectance is a flat surface's at normal incidence, and the colour is that of its mirror reflection in daylight. They and ε are means over polarisations. The film is free-standing and has that mean ε, and the sunlight is AM1.5G. The sphere is far smaller than the wavelength, and a value for a range is a mean over photon energy.", "The lowest plasmon is taken as the first energy at which ε₁ rises through zero with an ε₂ under 2, or under 5 if that zero is sharp. The strongest peak of energy loss can lie far higher. Over 8 eV ε₁ often grazes zero, so the plasmon can be many eV wide, and another zero could have counted. Its energy hasn't been tested against measurement."], "structure": {"cell": {"a": 3.858, "c": 15.299}, "sites": [["Y", "3a", 0, 0, 0], ["Ni", "3b", 0, 0, 0.5], ["Si", "6c", 0, 0, 0.2097]], "relaxed_in": "r²SCAN", "starting_structure": "a calculated one from the Alexandria database"}, "values": {"unscreened_plasma_energy_of_free_electrons_eV": 4.66, "least_unscreened_plasma_energy_over_polarisations_eV": 4.32, "polarisation_of_plasmon_and_onset": "across c", "lowest_plasmon_eV": 16.92, "interband_onset_eV": null, "reflectance_percent": {"450 nm": 46, "550 nm": 46, "633 nm": 45, "650 nm": 45}, "permittivity_at_633_nm": {"ε1": 7.6, "ε2": 16}, "interband_ε2": {"0.5 eV": 11, "0.75 eV": 15, "1 eV": 13, "1.25 eV": 13, "1.5 eV": 14, "2 eV": 16, "3 eV": 15, "5 eV": 10}, "colour_CIELAB": {"L*": 74, "a*": -1, "b*": 0, "C*": 1}, "sunlight_absorbed_by_an_opaque_piece_percent": 51, "daylight_through_a_10_nm_film_percent": 27, "width_of_hyperbolic_range_eV": 0.0, "absorption_of_a_small_sphere_in_water_um2_per_um3": {"400 to 700 nm": 13, "700 to 1350 nm": 7.3}, "mean_interband_ε2_from_800_to_2500_nm": 14}, "ground_state": {"method": "r²SCAN", "program": "dft", "energy_above_hull_meV_per_atom": 69, "magnetic_order": "none"}, "notes_on_the_results": {"notes": ["The free electrons' plasma energy is 4.66 eV (4.8 across c and 4.3 along c). The plasmon is given for light polarised across c, where the crystal conducts best. That polarisation's ε₁ first rises through zero at 1.13 eV, but with an ε₂ of 17 that is too damped to count as a plasmon. The lowest zero that is sharp, or has little loss, is the plasmon at 16.92 eV.", "Up to 8 eV, the mean ε₂ of the transitions between bands has local peaks of 16 at 0.7 eV and 16 at 2.2 eV. For light polarised across c, the ε₂ of the transitions between bands is already over 1 at 0.3 eV, the lowest energy that is looked at, so no onset is given. A clear window, in which it stays under 1 just above the plasmon, is looked for only where the plasmon lies under 5 eV.", "At 633 nm, depending on the polarisation, it reflects 48% across c and 39% along c, a contrast of 9 points.", "The absorption of a small sphere of it in water has no strong, clear peak between 0.5 and 5 eV, but rises to 45 μm² per μm³ by 5 eV. The sphere's plasmon needs ε₁ near −3.5 and a small ε₂.", "From 4.85 eV to 5.74 eV, ε₁ is negative for one polarisation and positive for another, and that is the widest of several such stretches. But to count as hyperbolic it has to be larger in size than ε₂ in both, and no such range is 0.05 eV wide. Within that stretch it comes nearest at 5.24 eV, where ε is −1.4 + 10i across c and 2.4 + 8.9i along c.", "The remaining notes are on the crystal's structure and ground state.", "The crystal lies 69 meV per atom above another structure of this formula, one from the Materials Project in space group Cmcm."]}, "run_times": {"this_property": ["r²SCAN single point with independent-particle optics (4 atoms, 1,323 k-points, 50 bands, k·p interpolation between the k-points): 50 s on 4 vCPUs (Intel Xeon)."]}}